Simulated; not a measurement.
{"formula": "Ge3N4", "space_group": "P6_3/m", "property": "large polarons", "method": {"name": "r²SCAN, by Fröhlich's model and Feynman's solution of it, from the band masses, the Born charges and the vibrations at Γ", "program": "dft", "known_error": "In our tests on six simple semiconductors and halides, the electrons' coupling lay within 20% of the value that follows from measurements in five (listed by Devreese, arXiv:cond-mat/0004497) and was half of it in CuCl (whose measured phonon we took from memory), and holes, edges of d or f bands and compounds of Pb, Bi or Po weren't tested."}, "notes": ["Masses are in electron masses, at the polar phonons' energy from each band edge, and α is the Fröhlich coupling. The model leaves out short-range forces, which can trap a carrier whatever its α.", "The remaining notes are on the crystal's structure and ground state.", "The gap in r²SCAN is typically 20 to 30% too narrow, by our tests."], "values": {"electron_frohlich_coupling": 0.692, "electron_polaron_binding_meV": 57, "electron_polaron_mass_m_e": 0.29, "hole_frohlich_coupling": null, "hole_polaron_binding_meV": null, "hole_polaron_mass_m_e": null, "mean_longitudinal_polar_phonon_meV": 82}, "structure": {"cell": {"a": 8.043, "c": 3.08}, "sites": [["Ge", "6h", 0.1713, 0.4063, 0.25], ["N", "2c", "1/3", "2/3", 0.25], ["N", "6h", 0.3306, 0.3028, 0.25]], "relaxed_in": "r²SCAN", "starting_structure": "a calculated one from the Materials Project"}, "ground_state": {"method": "r²SCAN", "program": "dft", "energy_above_hull_meV_per_atom": 0, "magnetic_order": "none"}, "notes_on_the_results": {"notes": ["ε∞ is 4.77 and ε₀ is 9.33, and 1/ε∞ − 1/ε₀, as a mean over directions, is 0.102. The longitudinal polar modes that screen most lie between 36 and 115 meV. One mean stands for them only roughly.", "Electrons, at Γ: the conductivity mass is 0.26, and α uses ⟨√m⟩² = 0.26. Summed over the polar modes, α is 0.69, and with a mean phonon of 82 meV the length √(ħ/2mω) is 13.3 Å. The polaron is bound by 57.5 meV, and its mass is 0.29.", "Holes, at Γ: the conductivity mass is 3.1, and α uses ⟨√m⟩² = 4.6. Summed over the polar modes, α is 2.91, and with a mean phonon of 82 meV the length √(ħ/2mω) is 3.2 Å. The polaron is bound by 250 meV, and its mass is 5.9. By direction and band, the masses run from about 2.9 to 12 or more, so one mass stands for them only roughly. So heavy a carrier, with so short a length, may really be a small polaron, which this model doesn't describe. None of these numbers for the holes counts as a value, since their band is so far from a parabola that the fitted conductivity mass may be far too light."]}, "run_times": {"this_property": ["r²SCAN DFPT Γ-point phonons, permittivity and Born charges with their ground state (14 atoms, 144 k-points, 432-point k-mesh for the field's response in a reduced basis): 2.8 min on 16 vCPUs (AMD EPYC).", "r²SCAN single point with band energies (14 atoms, 72 k-points, bands at 49 k-points): 8 s on 4 vCPUs (AMD EPYC).", "Together these used 45 vCPU-minutes."]}}